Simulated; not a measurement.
{"property": "how strain changes a hop's barrier", "host": "β-Si3N4", "formula": "Si3N4", "defect": "an interstitial S", "symbol": "S_i", "method": "Plane-wave PAW DFT, in a supercell of 168 sites with one k-point away from Γ, Gaussian smearing of 0.01 eV and no symmetry, at 0 K and without vibrations, dispersion or spin–orbit coupling. The starts are the lowest form and the highest saddle of the lowest path for long-range travel that a search with elastic bands had found in r²SCAN, without strain and with an older build. r²SCAN relaxed the atoms to 0.005 eV/Å without strain, and to 0.01 at each strain of the series. The saddle, to twice those forces, came from a minimum-mode search that tested its curvature and order once but not its ends, and was mostly followed by relaxations across that mode and our own Newton steps along it. HSE06 and PBEsol each moved the atoms again, without strain. Each method has its own lattice and elastic constants, and its cutoff's middle is 570 eV in r²SCAN, 510 eV in HSE06 and 510 eV in PBEsol. Each relaxed cell was searched for lower electronic states. A strained one starts from the unstrained structure and magnetic order, so another form may come lower under strain. Dipoles come from the stress less the perfect supercell's, averaged over the defect's own symmetry. Charged formation energies have Kumagai and Oba's correction, with r²SCAN's static permittivity and its slope in the strain. Their dipoles take the band edge's own slope, in place of the program's estimated offset. A barrier is a plain difference of energies.", "known_error": "This kind missed its check against measurements. The main methods missed five measured migration volumes, all small, by 93% of their mean size on average. Only one was in a host with a gap, germanium, where r²SCAN has the right sign but over twice the size. No saddle's anisotropy was checked. A migration volume can depend on the supercell's size, mostly in oxides and Ge. In r²SCAN a larger supercell changed 13 of 77 migration volumes by over 10% and 0.5 Å³, with a median of 19% among those. Ten of them were among the 32 in oxides, and two among the five in Ge.", "definitions": "Strain and stress are positive in tension. The conventional cell's a lies along x and its b in the plane of x and y, and tensors are listed as xx, yy, zz, yz, xz and xy. The elastic dipole is minus the formation energy's slope in the strain, with the atoms' chemical potentials fixed. The relaxation volume is that energy's slope in the pressure, where 1 Å³ is 6.24 meV/GPa. It's the crystal's change of volume at a fixed number of sites. An atom's listed neighbours are only its nearest, and may leave out bonds that are over about a tenth longer. A charged defect's values depend on where its electrons go, and have the Fermi level tied to the valence band's top unless they name the conduction band. Where a strain splits either edge, dipoles and slopes take its mean. The barrier is the saddle's energy over the lowest form's, which needn't lie beside it, and leaves out the defect's formation. The migration dipole is the saddle's less the mean over the lowest form's orientations, and a positive migration volume means that pressure raises the barrier. Under biaxial strain the crystal is a film on the named plane with a free face, and under uniaxial stress a bar along the named direction with free sides, both by linear elasticity. Slopes are for the printed orientation under each equivalent plane or direction. The series takes at each sign the one that lowers the energy most, as if the defect could turn, and does so for the form and the saddle separately, so it gives the easiest copy of this hop, which needn't be enough for long-range travel. The barrier's slopes hold only while a strain splits the lowest form's orientations by less than kT.", "notes": ["Another saddle on the path lay within 0.15 eV of this one, and could become the highest under strain.", "Another form lay within 0.15 eV of the lowest, and could fall below it under strain.", "This charge needn't be the stable one at a given Fermi level.", "Without strain, one such path runs only along one line, or any equivalent one, and the search found none as low that spreads further."], "host_crystal": {"space_group": "P6_3/m", "a_b_c_Å": {"r²SCAN": [7.605, 7.605, 2.906], "HSE06": [7.598, 7.598, 2.903], "PBEsol": [7.624, 7.624, 2.91]}, "volume_per_atom_Å3": {"r²SCAN": 10.4, "HSE06": 10.36, "PBEsol": 10.46}, "bulk_modulus_GPa": {"r²SCAN": 254, "HSE06": 257, "PBEsol": 241}, "elastic_constants_in_r²SCAN_GPa": {"C11": 436, "C12": 197, "C13": 113, "C33": 569, "C44": 109, "C66": 120}, "band_gap_eV": {"r²SCAN": 4.99, "HSE06": 5.78, "PBEsol": 4.18}, "gap_under_pressure_meV_per_GPa": {"r²SCAN": 14.4, "HSE06": 13.8, "PBEsol": 13.3}}, "lowest_form": {"charge": -2, "net_spin_μB": 0, "structure_in_r²SCAN": {"point_group_within_0.1_Å": "-6", "in_words": "One S lies between the sites, with 3 Si at 2.45 Å and 3 N at 2.68 Å.", "nearest_atoms_Å": ["S 0.00 0.00 0.00", "Si -2.21 1.05 0.00", "Si 2.02 1.39 0.00", "Si 0.20 -2.44 0.00", "N -1.56 -2.17 0.00", "N 2.66 -0.26 0.00", "N -1.10 2.44 0.00"]}, "Bader_charges_and_volumes_in_r²SCAN": "S -1.37 e and 22.6 Å³; the perfect host's N -2.41 e and 15.9 Å³; the perfect host's Si +3.22 e and 3.1 Å³", "elastic_dipole_eV": {"r²SCAN": [3.6, 3.6, 9.2, 0.0, 0.0, 0.0], "HSE06": [2.3, 2.3, 9.2, 0.0, 0.0, 0.0], "PBEsol": [1.3, 1.3, 8.7, 0.0, 0.0, 0.0]}, "relaxation_volume_Å3": {"r²SCAN": 3.4, "HSE06": 2.8, "PBEsol": 2.4}, "relaxation_volume_with_the_Fermi_level_at_the_conduction_band_Å3": {"r²SCAN": -1.2, "HSE06": -1.7, "PBEsol": -1.9}}, "saddle": {"charge": -2, "net_spin_μB": 0, "structure_in_r²SCAN": {"point_group_within_0.1_Å": "1", "in_words": "One S lies between the sites, with 2 Si at 2.34 to 2.46 Å, 1 Si at 2.63 Å and 5 N at 2.64 to 2.78 Å. The host's other largest moves are N by 0.42 Å.", "nearest_atoms_Å": ["S 0.00 0.00 0.00", "Si 2.14 -0.87 -0.38", "Si -2.09 -1.23 -0.38", "Si 0.15 -2.42 1.01", "N 1.14 -2.35 -0.45", "N -2.67 0.45 -0.41", "N -1.56 -2.01 1.11", "N 2.56 0.05 1.10", "N 1.44 2.35 -0.41"]}, "Bader_charges_and_volumes_in_r²SCAN": "S -1.37 e and 22.5 Å³", "elastic_dipole_eV": {"r²SCAN": [1.4, 6.0, 8.6, 1.2, -0.1, 1.6], "HSE06": [0.2, 4.6, 8.5, 1.1, -0.1, 1.6], "PBEsol": [-0.6, 3.1, 8.1, 0.9, -0.1, 1.4]}, "relaxation_volume_Å3": {"r²SCAN": 3.3, "HSE06": 2.7, "PBEsol": 2.2}, "relaxation_volume_with_the_Fermi_level_at_the_conduction_band_Å3": {"r²SCAN": -1.3, "HSE06": -1.8, "PBEsol": -2.0}}, "hop": {"largest_moves_between_its_ends": "S by (0.1, -0.3, 0.6) Å", "barrier_eV": {"r²SCAN": 0.14, "HSE06": 0.13, "PBEsol": 0.1}, "migration_dipole_eV": {"r²SCAN": [-2.2, 2.4, -0.6, 1.2, -0.1, 1.6], "HSE06": [-2.1, 2.3, -0.7, 1.1, -0.1, 1.6], "PBEsol": [-1.9, 1.8, -0.5, 0.9, -0.1, 1.4]}, "migration_volume_Å3": {"r²SCAN": -0.1, "HSE06": -0.1, "PBEsol": -0.1}, "slopes_of_the_barrier": {"meV_per_%_of_biaxial_strain": {"(0 0 1)": {"r²SCAN": -4, "HSE06": -5, "PBEsol": -1}}, "meV_per_%_of_strain_under_uniaxial_stress": {"[1 0 0]": {"r²SCAN": 31, "HSE06": 30, "PBEsol": 26}, "[1 1 0]": {"r²SCAN": -37, "HSE06": -37, "PBEsol": -31}, "[0 1 0]": {"r²SCAN": 2, "HSE06": 3, "PBEsol": 4}}}, "classical_rates_with_an_assumed_prefactor_of_1e13_per_s": {"at_400_°C": "A method's barrier is under 3 kT, so such a rate doesn't apply.", "at_1000_°C": "A method's barrier is under 3 kT, so such a rate doesn't apply."}}, "agreement_of_the_methods": "Each of the defect's volumes and slopes has 3 methods. Of the 6 that aren't close to zero, they agree on every sign, and their range is a median 31% of the largest size.", "series_in_r²SCAN": {"hydrostatic_pressure": {"volume_change_%": [-1.5, 0.0, 1.5], "pressure_GPa": [3.93, 0.0, -3.69], "lowest_form": {"mean_distance_from_S_to_its_3_nearest_Si_Å": [2.438, 2.447, 2.456]}, "saddle": {"mean_distance_from_S_to_its_2_nearest_Si_Å": [2.395, 2.4, 2.404]}, "barrier_eV": [0.139, 0.141, 0.143]}, "biaxial_strain_on_(0 0 1)": {"strain_%": [-2.0, -1.0, 0.0, 1.0, 2.0], "stress_GPa": [-12.22, -6.0, 0.0, 5.76, 11.26], "volume_change_per_unit_strain": 1.6, "lowest_form": {"mean_distance_from_S_to_its_3_nearest_Si_Å": [2.406, 2.427, 2.447, 2.466, 2.482]}, "saddle": {"mean_distance_from_S_to_its_2_nearest_Si_Å": [2.373, 2.387, 2.4, 2.411, 2.425]}, "barrier_eV": [0.141, 0.143, 0.141, 0.135, 0.126]}, "uniaxial_stress_along_[1 0 0]_unless_another_is_named": {"strain_%": [-1.0, 0.0, 1.0], "stress_GPa": [-3.38, 0.0, 3.43], "volume_change_per_unit_strain": 0.46, "lowest_form": {"mean_distance_from_S_to_its_3_nearest_Si_Å": [2.451, 2.447, 2.46]}, "saddle": {"direction": ["[1 0 0]", null, "[1 1 0]"], "mean_distance_from_S_to_its_2_nearest_Si_Å": [2.368, 2.4, 2.398]}, "barrier_eV": [0.122, 0.141, 0.112]}}, "run_times": ["r²SCAN relaxation and search for lower states of the perfect supercell, in the DFT code (168 atoms): 95 s on 8 vCPUs (AMD EPYC).", "r²SCAN relaxation and search for lower states, in the DFT code (169 atoms): 116 s on 8 vCPUs (AMD EPYC).", "r²SCAN relaxations and searches for lower states under strain of the perfect supercell, in the DFT code, 4 runs (168 atoms): 158 to 314 s each on 8 vCPUs (AMD EPYC).", "r²SCAN relaxations and searches for lower states under strain, in the DFT code (169 atoms): 779 s on 8 vCPUs (AMD EPYC).", "r²SCAN saddle search and search for lower states, in the DFT code (169 atoms): 600 s on 8 vCPUs (AMD EPYC).", "r²SCAN saddle searches and searches for lower states under strain, in the DFT code (169 atoms): 847 s on 8 vCPUs (AMD EPYC).", "HSE06 relaxation and search for lower states of the perfect supercell, in the DFT code (168 atoms): 25 s on one H200.", "HSE06 relaxation and search for lower states, in the DFT code (169 atoms): 21 s on one H200.", "HSE06 saddle search and search for lower states, in the DFT code (169 atoms): 30 s on one H200.", "PBEsol relaxation and search for lower states of the perfect supercell, in the DFT code (168 atoms): 61 s on 8 vCPUs (AMD EPYC).", "PBEsol relaxation and search for lower states, in the DFT code (169 atoms): 57 s on 8 vCPUs (AMD EPYC).", "PBEsol saddle search and search for lower states, in the DFT code (169 atoms): 80 s on 8 vCPUs (AMD EPYC)."]}